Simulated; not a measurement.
{"material": "amorphous SiO₂/largely crystalline HfO₂ with an oxide layer of 50% Ba and 50% Y", "family": "dipole layers between amorphous silica and largely crystalline hafnia", "design": {"dopant": "Y", "codopant": "Ba", "share": 50}, "added_cations_1e14_per_cm2": {"Ba": 3.63, "Y": 3.63}, "method": "Learned potentials made this structure. NEP89 quenched the two films, and PET-MAD relaxed them, and then, with every mass set to 25 u, melted the middle of the stack at 5000 K, held it at 3200 K for 4.5 ps, cooled it to 1400 K in 9 ps and then to 100 K, and relaxed it. r²SCAN at 500 eV (PAW, Γ point, dipole correction) then relaxed it for up to 12 steps, towards 0.12 eV/Å. Atoms tagged 0 stayed where the potentials put them, and those tagged 2 moved as one body. The undoped stacks' and crystalline oxides' values were calculated beforehand in the DFT code, with the same PAW files. A threshold shift is the vacuum step of a blank, which is the same stack with a layer of HfO₂, less this stack's.", "check_against_measurements": "This method missed its check: for six elements, differences between mean shifts were 0.32 V off, where 0.25 was allowed and predicting no change gives 0.44. That supports a large change's direction, and not its size. The other quantities are unchecked. No measured shift was compared for Ba. Measured with Y alone, in other stacks: −0.14 V for 0.1 nm of its oxide, and −0.22 V for 0.7 nm (Zheng et al., IEEE Transactions on Electron Devices, 2022).", "limits": "There is no silicon channel, gate metal or fixed charge, and the layer was put at the interface by hand. The potentials have no explicit long-range electrostatics. PET-MAD's energies favour large dipoles more than r²SCAN's do, so it probably exaggerates differences between layers. The slab's free faces can set its gap. The melt's height is fixed by an assumed volume for each oxide, which the added thickness mostly repeats.", "note": "This is one small glass. Its step scatters from glass to glass by 0.6 to 1.2 V, depending on the layer, so only the mean of many is a prediction. A state's shares are as the DFT code divides it among the atoms, and another division would give other shares.", "zero_of_the_shifts": "The blank only adds HfO₂ to HfO₂, which should shift nothing, yet its vacuum step lies 0.26 ± 0.05 V from that of the stack with no layer, for an unknown cause. So the zero of these shifts is unsure by about that much, and those from the blank were mostly more negative than the measured ones.", "threshold_shift_of_all_cells_V": {"mean": -1.091, "standard_error": 0.063, "cells": 128, "mean_from_the_stack_with_no_layer": -0.827}, "r2SCAN": {"vacuum_step_hafnia_less_silica_eV": -0.524, "slab_gap_eV": 4.206, "highest_filled_state_shares": {"O": 0.94, "Si": 0.01, "Hf": 0.03, "Y": 0.0, "Ba": 0.01}, "lowest_empty_state_shares": {"O": 0.47, "Si": 0.01, "Hf": 0.51, "Y": 0.01, "Ba": 0.0}, "threshold_shift_V": -1.266, "largest_force_left_eV_per_angstrom": 0.547, "dopants": {"Ba": {"effective_coordination_number": 5.82, "oxygen_bond_angstrom": 2.752, "share_of_its_oxygens_on_Si": 0.45, "share_of_its_oxygens_on_Hf": 0.68}, "Y": {"effective_coordination_number": 5.33, "oxygen_bond_angstrom": 2.25, "share_of_its_oxygens_on_Si": 0.68, "share_of_its_oxygens_on_Hf": 0.42}}, "Si_O_Si_bridges": 38, "oxygens_on_one_Si": 20, "O_O_bonds": 0}, "structure_from_the_learned_potentials": {"cell_angstrom": [10.5, 10.5, 30.0], "elements": "O O Si O Si O Si O O O O Si O Si O O Si O O O O O O Si O O O O Si O O O Si Si Si O O Si O O Si O Si O O Si Si O O Si O Si Si O Si Si O O O O O O O O O O O Si O O Si Si Hf O O Hf O Hf Hf O O O O O O Hf O Hf O O O O O Hf Hf O Hf Hf O O Hf Hf O O Hf Hf Hf O O Hf O Hf O O O O O O Hf Hf O O O Hf O Hf O O O O O O O O O O O O Hf O O O Hf Hf Y Ba Ba Y O O O Y O O O O Y O Ba O O Ba", "tags": "111000110001001010101111110011110111101001001100010100001011100110110101222222112212222211212222122111211211212111222212121211211121111121121121111111111111111111", "positions_angstrom": [[6.987, 2.718, 10.567], [3.737, 5.465, 10.141], [0.452, 2.812, 13.177], [10.055, 2.446, 9.265], [4.059, 4.326, 6.315], [10.076, 6.903, 8.107], [5.128, 6.169, 10.787], [1.878, 2.746, 13.971], [9.13, 8.247, 6.228], [6.52, 6.773, 8.07], [8.006, 0.011, 6.16], [1.688, 9.14, 10.853], [5.602, 4.932, 6.249], [1.937, 6.441, 6.007], [1.717, 7.686, 9.956], [5.473, 0.71, 6.897], [2.577, 0.458, 17.121], [7.048, 4.171, 8.302], [4.905, 2.79, 15.149], [9.766, 10.467, 8.013], [8.749, 0.339, 10.441], [2.378, 8.786, 12.238], [2.292, 0.118, 10.35], [3.266, 1.319, 9.775], [6.482, 5.266, 10.601], [7.483, 3.252, 13.751], [3.003, 5.303, 5.469], [2.064, 6.485, 7.632], [8.989, 9.306, 10.949], [1.622, 1.838, 17.054], [1.198, 4.628, 9.453], [4.854, 3.017, 12.122], [3.913, 1.186, 6.741], [8.914, 8.422, 14.064], [7.406, 4.135, 9.905], [1.776, 9.912, 16.199], [10.156, 1.429, 13.208], [9.46, 9.825, 6.523], [8.996, 4.504, 10.197], [7.665, 1.368, 8.355], [1.809, 9.397, 6.264], [8.686, 9.174, 12.553], [6.841, 5.403, 7.246], [6.835, 9.361, 8.273], [8.124, 8.192, 10.099], [10.46, 3.753, 10.152], [6.793, 7.977, 9.129], [0.389, 10.054, 5.739], [3.007, 0.001, 6.032], [5.762, 1.938, 11.358], [3.948, 2.685, 6.023], [2.86, 4.37, 9.284], [1.074, 7.456, 8.468], [0.328, 6.162, 5.702], [9.141, 1.09, 9.029], [9.542, 6.713, 6.58], [4.766, 1.089, 10.339], [3.537, 4.511, 7.796], [8.404, 4.822, 15.714], [6.311, 0.827, 12.391], [0.555, 3.448, 11.64], [3.166, 1.264, 8.187], [1.465, 8.93, 7.827], [9.158, 9.775, 14.958], [5.523, 7.641, 10.14], [2.218, 7.992, 5.502], [0.075, 9.188, 10.836], [8.718, 3.57, 14.742], [8.254, 5.712, 6.467], [2.916, 2.902, 10.013], [6.946, 0.243, 7.403], [1.435, 6.963, 19.335], [9.728, 8.936, 24.094], [2.724, 2.439, 22.525], [7.973, 4.843, 24.52], [7.976, 1.028, 23.005], [9.722, 2.441, 22.522], [4.475, 1.028, 23.008], [5.748, 1.734, 16.606], [7.866, 0.693, 20.73], [2.724, 7.686, 22.508], [0.976, 10.08, 24.526], [7.945, 5.884, 20.9], [7.979, 10.085, 24.526], [9.726, 5.159, 22.706], [6.226, 8.937, 24.098], [6.224, 10.413, 22.716], [0.977, 6.274, 22.988], [4.822, 3.234, 20.138], [1.373, 5.029, 16.114], [4.472, 10.084, 24.531], [9.919, 2.977, 19.311], [9.731, 7.687, 22.506], [2.726, 3.692, 24.106], [6.225, 3.695, 24.102], [7.973, 2.399, 24.477], [2.795, 3.735, 15.617], [9.724, 3.693, 24.104], [9.727, 10.413, 22.71], [3.832, 3.783, 17.372], [2.769, 9.897, 20.611], [7.435, 5.149, 17.522], [4.477, 2.397, 24.482], [2.89, 6.371, 18.888], [6.17, 4.426, 20.764], [0.976, 1.028, 23.004], [5.436, 7.36, 19.34], [5.914, 5.346, 18.822], [0.975, 7.638, 24.464], [9.492, 4.741, 20.298], [0.976, 4.837, 24.522], [8.138, 1.852, 19.002], [9.148, 5.36, 18.418], [4.705, 5.973, 20.845], [6.226, 5.16, 22.7], [7.978, 7.644, 24.459], [6.221, 2.439, 22.521], [2.727, 5.157, 22.708], [3.58, 4.409, 19.187], [7.976, 6.277, 22.986], [3.625, 5.163, 14.59], [4.477, 4.841, 24.522], [7.411, 7.017, 16.951], [2.725, 8.935, 24.096], [1.076, 0.687, 20.839], [6.292, 8.61, 15.932], [0.971, 2.394, 24.479], [1.986, 3.427, 19.653], [5.05, 8.026, 17.526], [4.718, 8.525, 14.876], [6.228, 7.69, 22.508], [2.497, 0.22, 18.734], [0.636, 6.023, 20.463], [1.563, 8.398, 20.084], [4.417, 8.848, 20.18], [4.064, 0.66, 16.639], [4.479, 7.644, 24.459], [8.95, 2.166, 15.531], [6.046, 10.31, 20.287], [2.725, 10.412, 22.712], [7.793, 3.43, 20.229], [4.367, 0.71, 20.945], [4.476, 6.276, 22.987], [1.018, 1.831, 19.183], [8.038, 0.89, 13.686], [2.956, 7.384, 16.288], [9.464, 8.949, 20.172], [10.131, 6.214, 16.298], [10.1, 7.37, 14.359], [6.599, 0.215, 15.619], [6.357, 0.763, 18.555], [5.461, 4.361, 13.586], [7.144, 3.004, 17.512], [6.942, 8.568, 19.744], [0.571, 7.274, 17.994], [10.075, 3.997, 13.941], [10.326, 0.609, 16.132], [9.71, 0.674, 18.267], [2.187, 6.206, 12.555], [7.435, 7.907, 14.419], [4.802, 6.178, 12.342], [3.902, 0.038, 13.592]]}, "structure_after_r2SCAN": {"cell_angstrom": [10.5, 10.5, 30.0], "elements": "O O Si O Si O Si O O O O Si O Si O O Si O O O O O O Si O O O O Si O O O Si Si Si O O Si O O Si O Si O O Si Si O O Si O Si Si O Si Si O O O O O O O O O O O Si O O Si Si Hf O O Hf O Hf Hf O O O O O O Hf O Hf O O O O O Hf Hf O Hf Hf O O Hf Hf O O Hf Hf Hf O O Hf O Hf O O O O O O Hf Hf O O O Hf O Hf O O O O O O O O O O O O Hf O O O Hf Hf Y Ba Ba Y O O O Y O O O O Y O Ba O O Ba", "tags": "111000110001001010101111110011110111101001001100010100001011100110110101222222112212222211212222122111211211212111222212121211211121111121121121111111111111111111", "positions_angstrom": [[6.942, 2.775, 10.556], [3.667, 5.521, 10.09], [0.236, 3.029, 13.227], [10.055, 2.446, 9.265], [4.059, 4.326, 6.315], [10.076, 6.903, 8.107], [5.049, 6.24, 10.729], [1.703, 3.085, 13.898], [9.13, 8.247, 6.228], [6.52, 6.773, 8.07], [8.006, 0.011, 6.16], [1.619, 9.189, 10.875], [5.602, 4.932, 6.249], [1.937, 6.441, 6.007], [1.667, 7.736, 9.965], [5.473, 0.71, 6.897], [2.315, 0.831, 17.002], [7.048, 4.171, 8.302], [4.514, 2.912, 14.869], [9.766, 10.467, 8.013], [8.74, 0.378, 10.439], [2.331, 8.862, 12.248], [2.187, 0.178, 10.344], [3.186, 1.357, 9.77], [6.414, 5.34, 10.556], [7.258, 3.531, 13.735], [3.003, 5.303, 5.469], [2.064, 6.485, 7.632], [8.92, 9.358, 10.994], [1.423, 2.235, 16.775], [1.136, 4.67, 9.455], [4.754, 3.231, 11.984], [3.913, 1.186, 6.741], [8.735, 8.622, 14.087], [7.349, 4.194, 9.906], [1.527, 10.25, 16.103], [10.042, 1.598, 13.493], [9.46, 9.825, 6.523], [8.938, 4.558, 10.151], [7.665, 1.368, 8.355], [1.809, 9.397, 6.264], [8.528, 9.341, 12.571], [6.841, 5.403, 7.246], [6.835, 9.361, 8.273], [8.095, 8.215, 10.131], [10.385, 3.788, 10.125], [6.793, 7.977, 9.129], [0.389, 10.054, 5.739], [3.007, 0.001, 6.032], [5.652, 2.091, 11.324], [3.948, 2.685, 6.023], [2.802, 4.405, 9.267], [1.074, 7.456, 8.468], [0.328, 6.162, 5.702], [9.141, 1.09, 9.029], [9.542, 6.713, 6.58], [4.68, 1.17, 10.346], [3.537, 4.511, 7.796], [8.161, 5.206, 15.691], [6.16, 1.004, 12.395], [0.35, 3.47, 11.642], [3.166, 1.264, 8.187], [1.465, 8.93, 7.827], [8.814, 9.991, 15.013], [5.47, 7.696, 10.078], [2.218, 7.992, 5.502], [0.005, 9.188, 10.923], [8.453, 3.907, 14.762], [8.254, 5.712, 6.467], [2.801, 2.931, 9.978], [6.946, 0.243, 7.403], [1.2, 7.474, 19.156], [9.466, 9.728, 23.903], [2.463, 3.23, 22.334], [7.712, 5.634, 24.33], [7.715, 1.82, 22.815], [9.461, 3.232, 22.331], [4.214, 1.82, 22.818], [5.387, 2.116, 16.493], [7.571, 1.44, 20.565], [2.463, 8.478, 22.318], [0.715, 10.872, 24.335], [7.693, 6.474, 20.71], [7.718, 10.876, 24.336], [9.465, 5.951, 22.515], [5.965, 9.729, 23.907], [5.963, 11.205, 22.526], [0.716, 7.066, 22.798], [4.31, 3.997, 20.246], [1.265, 5.315, 16.141], [4.211, 10.876, 24.34], [9.56, 3.347, 19.589], [9.47, 8.478, 22.315], [2.465, 4.484, 23.916], [5.964, 4.487, 23.911], [7.712, 3.19, 24.287], [2.601, 3.972, 15.546], [9.463, 4.484, 23.913], [9.466, 11.205, 22.519], [3.826, 3.754, 17.22], [2.531, 10.44, 20.49], [7.197, 5.483, 17.588], [4.216, 3.188, 24.291], [2.614, 6.8, 18.691], [5.819, 5.128, 20.597], [0.715, 1.819, 22.813], [5.286, 7.971, 19.098], [5.405, 5.857, 18.589], [0.714, 8.43, 24.274], [9.266, 5.29, 20.175], [0.715, 5.628, 24.331], [7.843, 2.428, 18.782], [9.082, 5.727, 18.244], [4.582, 6.807, 20.712], [5.965, 5.952, 22.51], [7.717, 8.436, 24.269], [5.96, 3.231, 22.331], [2.466, 5.948, 22.517], [3.32, 4.846, 18.8], [7.715, 7.069, 22.796], [3.48, 5.438, 14.579], [4.216, 5.633, 24.332], [7.096, 7.402, 17.1], [2.464, 9.727, 23.906], [0.846, 1.288, 20.671], [6.122, 8.938, 15.822], [0.71, 3.185, 24.288], [1.595, 4.014, 19.126], [4.752, 8.559, 17.305], [4.625, 8.805, 14.663], [5.966, 8.481, 22.317], [2.143, 0.725, 18.611], [0.372, 6.598, 20.316], [1.36, 8.914, 19.892], [4.196, 9.474, 19.872], [3.831, 0.86, 16.576], [4.218, 8.435, 24.269], [8.683, 2.513, 15.549], [5.789, 10.895, 20.18], [2.464, 11.203, 22.522], [7.34, 4.303, 19.517], [4.102, 1.312, 20.764], [4.215, 7.067, 22.796], [0.659, 2.332, 18.96], [7.754, 1.153, 13.78], [2.722, 7.805, 16.028], [9.28, 9.615, 19.925], [9.975, 6.483, 16.286], [10.014, 7.68, 14.364], [6.317, 0.576, 15.511], [6.075, 1.32, 18.435], [5.263, 4.565, 13.543], [6.806, 3.442, 17.189], [6.762, 9.211, 19.565], [0.336, 7.781, 17.82], [9.831, 4.236, 13.914], [10.153, 0.951, 15.864], [9.459, 1.309, 18.048], [2.07, 6.3, 12.517], [7.308, 7.975, 14.439], [4.686, 6.31, 12.267], [3.768, 0.359, 13.553]]}, "run_times": ["melt and quench of 2 cells with the learned potential PET-MAD, 64 runs (162 atoms): 2,029 to 4,530 s each on 4 vCPUs (AMD EPYC, Intel Xeon).", "r²SCAN relaxation, 128 runs (162 atoms): 105 to 1,453 s each on 16 vCPUs (AMD EPYC, Intel Xeon).", "HSE06 single point, 4 runs (162 atoms): 361 to 460 s each on 16 vCPUs (AMD EPYC)."]}